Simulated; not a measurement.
{"formula": "Ca3NiAl3Ge2", "space_group": "P-62m", "property": "orbital make-up of the electronic states", "method": {"name": "r²SCAN, with Löwdin's projections of the states", "program": "our DFT code", "known_error": "In our tests on 61 crystals, our DFT code and VASP agreed within 0.05 eV on a centre and 1 point on a share nine times in ten, but another choice of orbitals often changes a share by 10 to 60% of itself, and typically moves a centre by 0.1 eV, or by 0.3 for an early metal's d and 0.7 for a metal's p."}, "notes": ["Our DFT code projects the states on free atoms' orbitals, made orthogonal by Löwdin's method, and our own script averages over energy, so counts and shares are approximate.", "A shell's centre is the mean energy of the middle 80% of its filled states, over all its element's atoms, and its marks are the means around their 10% and 90% points. Its count includes its share of the bonds, so a formally empty shell has one too.", "Energies are from the Fermi level, and states are counted down to −12 eV, or −17 for Al 3p, Ge 4s and Ge 4p. A shell may have gaps between its marks, so its centre is a mean and needn't be a level. Weight in a distant band can pull a mark far out, and the centre too.", "Densities of states are of both spins, and are converged to about 5%, except beside narrow peaks and in dips. Those at the Fermi level are averaged over about 0.1 eV, so beside a steep edge they take in its tail.", "The rest of the states lies in shells that aren't named, such as most elements' outer s, or in no orbital, as between the atoms. Most metals' empty p shells aren't projected on, so their neighbours' counts and shares take in part of that weight.", "The empty d shell of Ca is projected on for the shares, and not for the counts.", "The d shell of Ca is wide enough to take in part of the neighbours' states, so its weight at the Fermi level can be too high."], "values": {"filled_shells": {"Ni 3d": {"electrons_per_atom": 8.9, "centre_eV": -1.53, "lower_mark_eV": -2.3, "upper_mark_eV": -1.0}, "Al 3p": {"electrons_per_atom": 2.5, "centre_eV": -2.73, "lower_mark_eV": -7.4, "upper_mark_eV": -0.3}, "Ge 4s": {"electrons_per_atom": 1.5, "centre_eV": -8.15, "lower_mark_eV": -9.4, "upper_mark_eV": -3.6}, "Ge 4p": {"electrons_per_atom": 3.6, "centre_eV": -1.95, "lower_mark_eV": -4.7, "upper_mark_eV": -0.5}}, "states_at_the_fermi_level_per_eV_per_atom": 0.32, "mean_states_per_eV_per_atom_in_ranges_from_the_fermi_level": {"−1.5 to 0 eV": 0.85, "−0.3 to 0 eV": 0.62, "0 to 0.3 eV": 0.21, "0 to 1.5 eV": 0.26}, "shares_at_the_fermi_level_percent": {"Al 3p": 30, "Ca 3d": 25, "Ge 4p": 25, "Ni 3d": 7, "Ge 4s": 1, "the rest": 13}, "states_at_the_fermi_level_per_eV_per_atom_of_its_element": {"Ca 3d": 0.24, "Ni 3d": 0.2, "Al 3p": 0.3, "Ge 4s": 0.009, "Ge 4p": 0.36}}, "structure": {"cell": {"a": 6.918, "c": 4.308}, "sites": [["Ca", "3f", 0.4165, 0, 0], ["Ni", "1a", 0, 0, 0], ["Al", "3g", 0.7723, 0, 0.5], ["Ge", "2d", "1/3", "2/3", 0.5]], "relaxed_in": "r²SCAN", "starting_structure": "a calculated one from the Alexandria database"}, "ground_state": {"method": "r²SCAN", "program": "our DFT code", "energy_above_hull_meV_per_atom": 66, "magnetic_order": "none"}, "notes_on_the_results": {"notes": ["Within 1.5 eV of the Fermi level the density of states, per eV and atom and averaged over about 0.1 eV, is highest (1.63) at −1.30 eV. It stays above half of that from −1.98 to −0.98 eV, which reaches beyond those 1.5 eV. Within 1.5 eV of the Fermi level it is lowest (0.093) at +0.55 eV."]}, "run_times": {"this_property": ["Our DFT code, r²SCAN single point with density of states, 2 runs (9 atoms, 288 k-points, 1,815-point k-mesh for the density of states): 66 to 68 s each on 4 vCPUs (AMD EPYC).", "Of these, the runs added for the analysis of the shells (methods run: r²SCAN) used 4.5 vCPU-minutes.", "Of these, the runs added for the analysis of the Fermi level (methods run: r²SCAN) used 4.4 vCPU-minutes.", "A calculation may also rest on runs that weren't added for it."]}}